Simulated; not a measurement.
{"formula": "Zr2VTe4", "space_group": "C2/m", "property": "relaxed structure and formation energy", "method": {"name": "r²SCAN+rVV10", "program": "dft"}, "notes": ["A learned potential took the relaxation's first steps, and DFT finished it. No distortion of lower symmetry was looked for, except any that an order of spins or orbitals brings, so the crystal may be unstable against one.", "The values with spin–orbit coupling rest on a further run, with no atom moved and the spins started along c. All the others leave it out.", "The hull is built from a list of measured and predicted phases of these elements, in the same method. Most of those were relaxed by a learned potential and then loosely by DFT, which in a few left the potential's cell as it was.", "In our tests the cohesive energies of 22 transition metals missed by 0.4 eV per atom on average, and a compound carries its elements' errors in proportion.", "The states at the Fermi level are averaged over about 0.1 eV.", "A label such as Te1 counts that element's sites, in the structure's order.", "The formation energy is relative to ω-Zr (lower in r²SCAN+rVV10 than its usual form), bcc V and trigonal Te.", "Our list of phases has no other structure of this formula, so none was compared.", "r²SCAN+rVV10 can give a metal moments that are too large, or that the real one lacks, and can choose the wrong order."], "caution": "Some of these results are doubtful; see the notes after them.", "structure": {"cell": {"a": 14.985, "b": 3.921, "c": 6.991, "beta": 117.07}, "sites": [["Zr", "4i", 0.2513, 0, 0.2832], ["V", "2a", 0, 0, 0], ["Te", "4i", 0.1064, 0, 0.4444], ["Te", "4i", 0.3759, 0, 0.0442]], "relaxed_in": "r²SCAN+rVV10", "before_relaxation": {"source": "a calculated one from the Alexandria database", "space_group": "C2/m", "cell": {"a": 14.943, "b": 3.963, "c": 6.945, "beta": 117.14}, "sites": [["Zr", "4i", 0.2502, 0, 0.2761], ["V", "2a", 0, 0, 0], ["Te", "4i", 0.1066, 0, 0.4457], ["Te", "4i", 0.3805, 0, 0.0485]]}}, "values": {"formation_energy_eV_per_atom": -0.957, "energy_above_hull_meV_per_atom": 0, "cohesive_energy_eV_per_atom": 4.8, "band_gap_eV": 0.0, "states_at_fermi_level_per_eV_per_atom": 0.37, "unenhanced_sommerfeld_coefficient_mJ_per_K2_per_mol_of_atoms": 0.87, "density_g_per_cm3": 6.75, "volume_Å3_per_atom": 26.13, "magnetic_order": "antiferromagnetic", "kind_of_order_is_decided_in_this_method": true, "net_moment_μB_per_formula_unit": 0.0, "formation_energy_with_spin_orbit_eV_per_atom": -0.949, "band_gap_with_spin_orbit_eV": 0.0, "states_at_fermi_level_with_spin_orbit_per_eV_per_atom": 0.37, "dimensions_of_bonding": 3, "is_polar": false, "nearest_neighbours_Å": {"V–Te": 2.77, "Zr–Te": 2.87}, "neighbours": {"Zr": "6 Te at 2.87 to 3.02 Å, 1 V at 3.36 Å and 2 Zr at 3.63 Å [ZrTe₆ octahedron, angles 83 to 102°]", "V": "6 Te (2 at 2.77 and 4 at 2.81 Å) and 2 Zr at 3.36 Å [VTe₆ octahedron]", "Te1": "1 V at 2.77 Å and 3 Zr (1 at 2.87 and 2 at 2.88 Å)", "Te2": "2 V at 2.81 Å and 3 Zr (2 at 2.96 and 1 at 3.02 Å)"}, "shortest_distances_of_other_pairs_Å": {"V–V": 3.92}, "lowest_mixture_of_other_formulas": [{"formula": "Zr5Te8", "space_group": "C2/m", "share_of_atoms": 0.619, "formation_energy_eV_per_atom": -1.08, "structure_is_by_analogy": true}, {"formula": "VTe", "space_group": "P6_3/mmc", "share_of_atoms": 0.286, "formation_energy_eV_per_atom": -0.633, "structure_is_from": "the Materials Project"}, {"formula": "ZrTe", "space_group": "P-6m2", "share_of_atoms": 0.095, "formation_energy_eV_per_atom": -1.074, "structure_is_from": "the Materials Project"}], "energy_above_that_mixture_meV_per_atom": -5}, "notes_on_the_results": {"notes": ["Through its 6 Te, Zr shares a face with 1 V, edges with 6 Zr, and corners with 6 V. Through its 6 Te, V shares faces with 2 Zr, edges with 2 V, and corners with 12 Zr.", "The relaxed crystal is itself among the listed phases, one built by analogy with a form of Ti₂VTe₄.", "In its magnetic order, a distortion shifts atoms by up to 0.02 Å, which is averaged out in the structure that is given."], "on_the_method": {"known_error": "On compounds with a large volume per atom in our tests, it missed measured formation enthalpies by 0.06 eV per atom and volumes by 1.7% on average. Its competing phases and elements may have used any of our builds. Put on one zero, their energies agreed within 0.13 meV per atom in nine of ten, but about one magnetic run in fifty ended in another state."}}, "run_times": {"relaxation_and_ground_state": ["The learned potential PET-OMat, first guess at the structure, which DFT may not use (7 atoms): 8 s on 4 vCPUs (Intel Xeon).", "r²SCAN+rVV10 single point, 2 runs (7 atoms): 14 s (48 k-points, spin-polarised) and 14 s (240 k-points, light settings) on 4 vCPUs (AMD EPYC).", "r²SCAN+rVV10 single point, 14 runs (spin-polarised): from 9 s (7 atoms, 288 k-points, light settings) to 46 s (14 atoms, 280 k-points) on 16 vCPUs (AMD EPYC), summing to 4.2 min.", "r²SCAN+rVV10 relaxation, 2 runs (spin-polarised): 22 s (7 atoms, 240 k-points, 6 steps) and 36 s (14 atoms, 120 k-points, 5 steps) on 16 vCPUs (AMD EPYC).", "r²SCAN+rVV10 single point with band energies (14 atoms, 280 k-points, bands at 364 k-points, spin-polarised): 88 s on 16 vCPUs (AMD EPYC).", "r²SCAN+rVV10 single point with density of states (14 atoms, 60 k-points, 480-point k-mesh for the density of states, spin-polarised): 32 s on 16 vCPUs (AMD EPYC).", "r²SCAN+rVV10+SOC single point with density of states (14 atoms, 60 k-points, 480-point k-mesh for the density of states): 2.8 min on 16 vCPUs (AMD EPYC).", "Together these used 2.7 vCPU-hours."]}}